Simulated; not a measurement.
{"fragment": "CH2OH", "formula": "CH3O", "face": "hexagonal MoSi₂(10-11)", "about": "Part of a network of reactions for the thermal atomic layer deposition of MoSi2 on itself. The slab was cut from the crystal at rev-vdW-DF2's lattice (a = 4.612, c = 6.600 Å), and is 6.8 Å thick, with its lowest 45% of atoms held and Si outermost. In rev-vdW-DF2 it had the lowest surface energy, by only 0.7%, of 24 endings of 6 low-index faces that aren't polar, each in its smallest cell, at chemical potentials midway between those of the film's equilibria with its two neighbouring solids. In rev-vdW-DF2's tests of this slab with Cl, CO and an adatom, a finer k-mesh than the energies' moved an energy of adsorption by up to 0.02 eV (1.5%), a wider cell (where the site was the same) by 0.02 eV (1.3%), and more held layers by 0.03 eV (2.0%), where the percentages are of those energies' mean size. The solid MoSi2 of a cycle's reactions is the usual form, against which this one's static energy is +0.028 eV an atom in rev-vdW-DF2. The film is taken to be this form of the crystal, though it may grow in another, or be amorphous.", "method": "Plane-wave PAW DFT. rev-vdW-DF2 made the structures and vibrations, from starts that learned potentials proposed, and r²SCAN+rVV10, optB88-vdW and RPBE are single points on those structures. optB88-vdW is close kin to rev-vdW-DF2, so their agreement shows little, and RPBE has no dispersion, so it binds large fragments too weakly. A star marks what is adsorbed. Each fragment is alone in its cell on a clean face, where a film that grows is crowded and rough. Energies are electronic, with no zero-point energy unless they say so. The slab is Mo18Si42, with its lowest 27 atoms held, in a cell of 1.07 nm² by 22.5 Å, with a dipole correction. Its k-mesh is 2×2 shifted for structures and 3×3 for energies, which are extrapolated from a Gaussian smearing of 0.2 eV. Each energy had a search for lower electronic states. rev-vdW-DF2's also tested for a magnet, and the other methods have spin only where it found one. Free molecules and solids were relaxed in rev-vdW-DF2 too, in cells and meshes of their own, and each method has one cutoff for them and the slab. Atoms count as bonded within 1.22 times the sum of their covalent radii plus 0.1 Å, and hollows of different stacking aren't told apart. Wavenumbers are with the slab held still, so by the reduced mass the stretch of a bond to one of its atoms is too low, by up to about half where that atom is much the lighter.", "search": "The learned potential PET-MAD relaxed 40 starts, which were made by docking it at random sites. It then tried 16 changes to the lowest. Another learned potential relaxed 96 more starts. DFT relaxed 6 of the proposed structures. Its state came from none of those searches' starts, but from a second search or a saddle's descent.", "known_errors": ["Against 9 binding energies of H, O and small molecules on Ru, Rh and Ir, derived from measurements, the mean absolute error was 0.33 eV (29% of the mean size) in rev-vdW-DF2, 0.49 (43%) in r²SCAN+rVV10, 0.33 (29%) in optB88-vdW and 0.29 (25%) in RPBE. In rev-vdW-DF2, all of them were too strong. RPBE's error is mostly that of NH₃ and two alkanes, which it binds too weakly or not at all. In rev-vdW-DF2, 7 differences between them of over 0.2 eV (0.61 on average) were 25% off, and 100% had the right sign. So rev-vdW-DF2 missed our pass mark (0.2 eV and 25%, with differences under 50% off and 85% right in sign). Trends between faces are barely tested. No measured case had a halogen, a precursor or a large ligand, or was on Mo or a compound.", "A random 75 early fragments were searched again, about three times as hard and from another seed. In rev-vdW-DF2 that found a state over 0.1 eV lower (3% of a mean formation energy) in 6 of them, by at most 0.8 eV. The larger ones among them had had about 50 to 65 starts on PET-MAD, where later ones have 112."], "formation_energy_eV": {"reaction": "CH4(g) + H2O(g) → CH2OH* + 1.5 H2(g)", "rev-vdW-DF2": 0.79, "r²SCAN+rVV10": 0.72, "optB88-vdW": 0.75, "RPBE": 1.59, "range": "0.87 eV, 90% of their mean size (0.07 eV without RPBE)", "signs": "agree"}, "in_rev-vdW-DF2": {"bonded": "C to 1 Si; O to 1 Mo", "bonds_to_the_slab_Å": {"C1–Si(s)": [1.93], "O4–Mo(s)": [2.32]}, "own_bonds_Å": {"C1–H2": 1.1, "C1–H3": 1.1, "C1–O4": 1.45, "O4–H5": 0.99}, "bader_charge_e": -0.65, "bader_charges_e": {"C1": -0.19, "H2": 0.05, "H3": 0.04, "O4": -1.08, "H5": 0.53}, "work_function_eV": {"clean": 5.07, "with_it": 4.58}, "d_band_centre_of_the_bonded_atoms_when_clean_eV": -0.1, "largest_move_of_a_slab_atom_Å": 0.88, "poses_and_their_eV_above_it_on_the_structures_mesh": [["C to 1 Si; O to 1 Mo", 0.0], ["C to 1 Si; O to 1 Mo", 0.14], ["C to 1 Si; O to 1 Si", 0.16], ["C to 1 Si; O to 1 Si", 0.18], ["C to 1 Si", 0.23]], "structure_Å": "C1 0.00 0.00 1.53; H2 -0.17 1.01 1.92; H3 0.04 -0.71 2.37; O4 1.29 0.05 0.87; H5 1.59 -0.88 0.68; Si(s) -1.36 -0.49 0.24; Mo(s) 1.56 1.08 -1.18"}, "notes_on_the_results": {"doubts": ["It moves an atom of the slab by 0.88 Å, so it doesn't simply lie on the face as that was cut."]}, "run_times": ["a search for a fragment's poses with the learned potential PET-MAD (65 atoms): 226 s on 16 vCPUs (AMD EPYC).", "relaxations with a learned potential, and not DFT (65 atoms): 18 s on one shared H100.", "rev-vdW-DF2 relaxation of a slab, 7 runs (60 to 65 atoms): 35 to 147 s each on 16 vCPUs (AMD EPYC, Intel Xeon).", "rev-vdW-DF2 single point on a slab, with a search for lower electronic states, 3 runs (60 to 65 atoms): 17 to 202 s each on 16 vCPUs (AMD EPYC).", "r²SCAN+rVV10 single point on a slab, with a search for lower electronic states, 2 runs (60 to 65 atoms): 61 to 75 s each on 16 vCPUs (AMD EPYC).", "optB88-vdW single point on a slab, with a search for lower electronic states, 2 runs (60 to 65 atoms): 42 to 101 s each on 16 vCPUs (Intel Xeon).", "RPBE single point on a slab, with a search for lower electronic states, 2 runs (60 to 65 atoms): 34 to 52 s each on 16 vCPUs (Intel Xeon).", "rev-vdW-DF2 force constants of an adsorbate by finite differences in the DFT code (65 atoms): 349 s on 16 vCPUs (AMD EPYC)."]}